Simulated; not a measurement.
{"title": "On Ni(111) with an adatom, one Ni atom takes 4 CO", "sort": "ligands on a metal's adatom", "process": "A model of a step in thermal atomic layer etching. Materials and reagents are varied systematically, so this pair needn't be a known or workable etch.", "surface": "Ni(111) with an adatom. The reacting atom is the added Ni. It starts with 3 Ni as neighbours.", "notation": "Each energy is that of its equation's right side less the left, so it's negative where energy is released. What isn't in square brackets is a gas.", "series": [{"series": "On metals with an adatom, a metal atom takes 4 CO", "what_changes": "the surface", "here": "Ni(111) with an adatom"}, {"series": "On a face-centred cubic metal's (111) face with an adatom, a metal atom takes 4 CO", "what_changes": "the metal", "here": "Ni"}, {"series": "On Ni(111) with an adatom, one Ni atom takes one CO after another", "what_changes": "their number", "here": 4}], "method": {"slab": "The slab was cut from the crystal at r²SCAN+rVV10's lattice, with 3 atomic layers, of which the lowest is held at the bulk's places. One further atom sits where the crystal would go on. For this record DFT relaxed all but the 25 held atoms of the slab's 76 (Ni₇₆), in a periodic cell of 12.25 by 12.25 Å at 60° (1.30 nm²) that is 25 Å high.", "dft": "Plane-wave PAW DFT in our DFT code, with a cutoff of 570 eV (around which the plane waves fade out), a 3×3 mesh of k-points centred on Γ, Gaussian smearing of 0.1 eV and a dipole correction. Each gas is one molecule in a box, at the same cutoff. Structures were converged on r²SCAN+rVV10's own forces, to 0.03 eV/Å unless a doubt says otherwise, by our optimiser, in which a learned potential only chooses the next point. Each energy is then a single point with a search for lower electronic states, magnetic ones included. That search keeps the metal's magnetic order.", "search": "Each changed surface was searched with the potential PET-MAD-S 1.6, learned from r²SCAN without spin, with D3(BJ) added, in 144 relaxations from random starts, short hot dynamics and ligands placed anew. The lowest forms were then annealed and ranked again by a second learned potential, for further starts. Only forms in which every ligand is whole and bonded to the reacting atom, and no other metal atom has moved by over 1.6 Å, were counted. Each ligand also had to be no more than 0.3 Å further from the adatom than from the terrace. Molecules' shapes and spins were searched with the learned potential OrbMol-v2. DFT relaxed the lowest one or few of each, and its own lowest is given. A lower form may exist.", "crystal": "The bulk crystal is Ni in the space group Fm-3m, relaxed in r²SCAN+rVV10, with a 23×23×23 mesh of k-points."}, "known_errors": ["This sort of step hasn't been checked against measurements on surfaces.", "A search with twice the effort and another seed led DFT to a form of one of the changed surfaces over 0.1 eV lower in 11 of 46 repeated cases (by up to 1.33 eV). Those repeats were made without any deeper search. On halides, slabs with 1.5 to 2.1 times the atoms changed 12 cases' energies by 0.076 eV on average (2.1% of their mean size), and by at most 0.22. VASP, on the same structures and where it found the same total moments, changed 26 cases' energies by 0.035 eV on average (1.3% of their mean size), and by at most 0.18. A finer k-mesh changed 24 cases' energies by 0.007 eV on average (0.2% of their mean size), and by at most 0.08.", "Molecules and crystals passed our check of the changes between like cases, against measured or tabulated enthalpies, which include the vibrations that these energies lack. r²SCAN+rVV10's mean errors, with their shares of the enthalpies' mean size, were 0.17 eV (5%) for 19 sublimations of halides, 0.10 eV (9%) for 13 gaseous dimers and adducts, 0.31 eV (33%) for 9 gas reactions that each exchange two to four F for Cl (half of it from InF₃ alone) and 0.33 eV (35%) for 4 reactions that form gaseous acetylacetonates. In the first two groups its values mostly lie above the enthalpies. On r²SCAN+rVV10's structures the four shares were 4, 8, 50 and 52% in HSE06-D3(BJ); 11, 10, 39 and 46% in rev-vdW-DF2; 43, 42, 41 and 53% in RPBE; 4, 5, 35 and 24% in ωB97M-V.", "No carbonyl was checked against measurements, and these methods may all bind CO far too strongly. The hybrids bind two CO to gaseous CoCl₂, NiCl₂ and CuCl 24 to 59% more weakly than r²SCAN+rVV10 does.", "Energies are electronic ones, extrapolated to no smearing, with no zero-point, thermal or entropy terms and no spin–orbit coupling. They hold for this slab and coverage, and the slab's size wasn't varied for this case.", "These are differences between minima. No barrier was calculated, nor any decomposition of the ligands, and each gas is the one written molecule, though some would condense or form larger ones."], "doubts": ["Some of these results are doubtful; see the notes after them."], "values": [{"quantity": "energy to take up the last ligand", "definition": "[the surface with 3 CO on its Ni atom] + CO → [the surface with 4 CO on its Ni atom]", "eV": {"r²SCAN+rVV10": -1.3, "rev-vdW-DF2": -1.07, "RPBE": -1.01}}, {"quantity": "energy for the atom to leave with its ligands", "definition": "[the surface with 4 CO on its Ni atom] → [the surface without its Ni atom] + Ni(CO)₄", "eV": {"r²SCAN+rVV10": 3.02, "rev-vdW-DF2": 2.6, "RPBE": 0.96}}, {"quantity": "energy of the whole removal from this site", "definition": "[the starting surface] + 4 CO → [the surface without its Ni atom] + Ni(CO)₄", "eV": {"r²SCAN+rVV10": -4.27, "rev-vdW-DF2": -3.98, "RPBE": -3.65}}, {"quantity": "energy of the whole removal from the bulk crystal", "definition": "[one Ni atom's share of the bulk crystal] + 4 CO → Ni(CO)₄", "eV": {"r²SCAN+rVV10": -2.97, "rev-vdW-DF2": -2.84, "RPBE": -2.65}}], "notes": ["In the search for the surface with 3 CO on its Ni atom, the learned potential met a form 0.36 eV below its own lowest, in which a ligand was no longer bonded to the reacting atom, and which DFT didn't calculate. That form was passed over, so the state may be metastable.", "With 3 CO, a CO is bound side-on, by its O too.", "In the search for the surface with 4 CO on its Ni atom, the learned potential met a form 1.78 eV below its own lowest, in which a ligand was no longer bonded to the reacting atom, and which DFT didn't calculate. That form was passed over, so the state may be metastable."], "states": {"about": "All of these are r²SCAN+rVV10's, unless a key names another method. An atom's number is its place in the cell, and a bonded neighbour is any atom within about 1.3 times the sum of the covalent radii. Atoms' moments are Hirshfeld's. Where a molecule has no bound empty level, its LUMO is a state of its box. A d band's centre is taken from 10 eV below the Fermi level to 5 eV above. The dipole is the whole cell's, and is positive where its positive end is on top. Numbers differ from state to state. Positions are those of the reacting atom, its ligands and their bonded neighbours, or of the atoms around a vacancy, with the vacuum along +z.", "each": [{"state": "the starting surface", "formula": "Ni₇₆", "bonded_neighbours_Å": {"Ni76": "Ni68 2.29, Ni63 2.29, Ni64 2.29"}, "bonds_that_tie_it_to_the_surface_Å": {"Ni76": [2.29, 2.29, 2.29]}, "bader_charges_e": {"Ni76": 0.11}, "moments_muB": {"cell": 57.76, "Ni76": 0.97}, "work_function_eV": 4.6, "d_band_centres_from_the_fermi_level_eV": {"Ni76": -1.44}, "cell's_moment_by_method_muB": {"r²SCAN+rVV10": 57.8, "rev-vdW-DF2": 52.6, "RPBE": 52.8}, "dipole_e_Å": 0.22, "positions_Å": "Ni63 7.34 4.24 9.96; Ni64 9.81 4.24 9.96; Ni68 8.58 6.38 9.96; Ni76 8.57 4.95 11.76"}, {"state": "the surface with 3 CO on its Ni atom", "formula": "Ni₇₆C₃O₃", "bonded_neighbours_Å": {"Ni76": "C79 2.04, C81 2.12, C77 2.27, O78 2.05, O80 2.11, O82 2.20, Ni68 2.32, Ni63 2.39, Ni67 2.45"}, "bonds_that_tie_it_to_the_surface_Å": {"Ni76": [2.32, 2.39, 2.45]}, "ligands'_bonds_to_metal_atoms_Å": ["CO: C77–Ni64 1.92, C77–Ni68 1.98, C77–Ni69 1.88, C77–Ni76 2.27, O78–Ni76 2.05", "CO: C79–Ni62 1.82, C79–Ni63 1.97, C79–Ni67 2.32, C79–Ni76 2.04", "CO: C81–Ni67 1.94, C81–Ni72 1.81, C81–Ni76 2.12"], "rise_from_its_starting_place_Å": 0.14, "bader_charges_e": {"Ni76": 0.71, "C77": 0.53, "C79": 0.55, "C81": 0.63, "sum over the ligands": -1.71}, "moments_muB": {"cell": 56.02, "Ni76": 0.78, "C77": -0.06, "C79": -0.05, "C81": -0.05}, "work_function_eV": 5.29, "d_band_centres_from_the_fermi_level_eV": {"Ni76": -1.93}, "dipole_e_Å": -0.27}, {"state": "the surface with 4 CO on its Ni atom", "formula": "Ni₇₆C₄O₄", "other_starts_relaxed_by_dft_lie_higher_by_eV": [0.05], "bonded_neighbours_Å": {"Ni76": "C83 1.76, C77 2.00, C79 2.01, C81 2.01, Ni64 2.43, Ni63 2.43, Ni68 2.44"}, "bonds_that_tie_it_to_the_surface_Å": {"Ni76": [2.43, 2.43, 2.44]}, "ligands'_bonds_to_metal_atoms_Å": ["CO: C77–Ni63 1.81, C77–Ni76 2.00", "CO: C79–Ni64 1.81, C79–Ni76 2.01", "CO: C81–Ni68 1.80, C81–Ni76 2.01", "CO: C83–Ni76 1.76"], "rise_from_its_starting_place_Å": 0.25, "bader_charges_e": {"Ni76": 0.47, "C77": 0.8, "C79": 0.8, "C81": 0.8, "C83": 1.07, "sum over the ligands": -1.19}, "moments_muB": {"cell": 57.68, "Ni76": 0.01, "C77": 0.01, "C79": 0.01, "C81": 0.01, "C83": 0.0}, "work_function_eV": 5.22, "d_band_centres_from_the_fermi_level_eV": {"Ni76": -2.17}, "cell's_moment_by_method_muB": {"r²SCAN+rVV10": 57.7, "rev-vdW-DF2": 50.0, "RPBE": 50.2}, "dipole_e_Å": -0.22, "positions_Å": "Ni63 7.29 4.21 10.08; Ni64 9.86 4.21 10.07; Ni68 8.58 6.43 10.08; Ni76 8.59 4.94 12.01; C77 6.83 3.99 11.81; O78 6.09 3.61 12.64; C79 10.28 3.88 11.80; O80 10.96 3.40 12.62; C81 8.62 6.94 11.81; O82 8.66 7.76 12.64; C83 8.59 4.94 13.78; O84 8.60 4.94 14.91"}, {"state": "CO", "formula": "CO", "bader_charges_e": {"C1": 1.21}}, {"state": "the surface without its Ni atom", "formula": "Ni₇₅", "moments_muB": {"cell": 57.36}, "work_function_eV": 4.89, "dipole_e_Å": 0.0}, {"state": "Ni(CO)₄", "formula": "NiC₄O₄", "bonded_neighbours_Å": {"Ni1": "C8 1.79, C4 1.79, C6 1.79, C2 1.79"}, "bader_charges_e": {"Ni1": 0.61, "C2": 1.03, "C4": 1.03, "C6": 1.03, "C8": 1.03}, "homo_lumo_gap_eV": {"r²SCAN+rVV10": 4.83}, "positions_Å": "Ni1 7.70 8.21 7.87; C2 6.89 6.94 6.90; O3 6.38 6.13 6.28; C4 7.13 9.82 7.32; O5 6.77 10.85 6.98; C6 7.30 7.99 9.60; O7 7.05 7.85 10.71; C8 9.47 8.10 7.64; O9 10.60 8.03 7.50"}]}, "notes_on_the_results": {"doubts": ["In the surface with 3 CO on its Ni atom a ligand lies over 0.3 Å nearer to a terrace atom than to the adatom. No form that DFT relaxed kept to that limit, so it was waived."]}, "run_times": ["r²SCAN+rVV10 relaxation in our DFT code, with the learned potential PET-MAD choosing the steps, 5 runs (75 to 84 atoms): 393 to 2,580 s each on 32 vCPUs (AMD EPYC, Intel Xeon).", "r²SCAN+rVV10 single point in our DFT code, with a search for lower electronic states, 5 runs (75 to 84 atoms): 410 to 3,393 s each on 32 vCPUs (AMD EPYC, Intel Xeon).", "rev-vdW-DF2 single point in our DFT code, with a search for lower electronic states, 4 runs (75 to 84 atoms): 137 to 901 s each on 32 vCPUs (AMD EPYC, Intel Xeon).", "RPBE single point in our DFT code, with a search for lower electronic states, 4 runs (75 to 84 atoms): 139 to 223 s each on 32 vCPUs (AMD EPYC, Intel Xeon).", "search for low forms with the learned potential PET-MAD and D3(BJ), 5 runs (75 to 84 atoms): 1,046 to 1,957 s each on 16 vCPUs (AMD EPYC).", "anneals by molecular dynamics, and relaxations with a learned potential, and not DFT, 3 runs (75 to 84 atoms): 112 to 130 s each on one shared H100.", "search for a molecule's low forms with the learned potential OrbMol-v2, 2 runs (3 to 9 atoms): 7 to 17 s each on 8 vCPUs (AMD EPYC).", "r²SCAN+rVV10 relaxation of a molecule in our DFT code, with the learned potential OrbMol-v2 choosing the steps, 2 runs (2 to 9 atoms): 11 to 37 s each on 16 vCPUs (AMD EPYC).", "r²SCAN+rVV10 single point of a molecule in our DFT code, with a search for lower electronic states, 2 runs (2 to 9 atoms): 36 to 107 s each on 8 vCPUs (AMD EPYC).", "rev-vdW-DF2 single point of a molecule in our DFT code, with a search for lower electronic states, 2 runs (2 to 9 atoms): 18 to 29 s each on 8 vCPUs (AMD EPYC).", "RPBE single point of a molecule in our DFT code, with a search for lower electronic states, 2 runs (2 to 9 atoms): 11 to 16 s each on 8 vCPUs (AMD EPYC).", "r²SCAN+rVV10 single point of the bulk crystal in our DFT code, with a search for lower electronic states (1 atoms): 4 s on 16 vCPUs (AMD EPYC).", "rev-vdW-DF2 single point of the bulk crystal in our DFT code, with a search for lower electronic states (1 atoms): 5 s on 16 vCPUs (AMD EPYC).", "RPBE single point of the bulk crystal in our DFT code, with a search for lower electronic states (1 atoms): 5 s on 16 vCPUs (AMD EPYC)."]}